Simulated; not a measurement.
{"formula": "ThFe2Si2", "space_group": "I4/mmm", "property": "magnetic moments under pressure", "method": {"name": "r²SCAN, from cells of slightly less and more volume with the shape and atoms relaxed, at 0 K", "program": "dft", "known_error": "In our tests of r²SCAN on three strongly magnetic metals, the net moment's fall with pressure was within 12% of the measured one in two of them, but three times too small in YFe₂, and in 29 crystals whose d ln m/d ln V was 1 or more, another meta-GGA found no magnetic order in half, and typically differed by a factor of two in the rest."}, "notes": ["The values leave out spin–orbit coupling.", "The remaining notes are on the crystal's structure and ground state.", "r²SCAN can give a metal moments that are too large, or that the real one lacks, and can choose the wrong order."], "caution": "The crystal's structure or ground state is in some doubt; see the notes after the results.", "structure": {"cell": {"a": 4.056, "c": 9.99}, "sites": [["Th", "2a", 0, 0, 0], ["Fe", "4d", 0, 0.5, 0.25], ["Si", "4e", 0, 0, 0.3723]], "relaxed_in": "r²SCAN", "starting_structure": "a calculated one from the Materials Project"}, "values": {"log_moment_slope_with_log_volume": 1.59, "hydrostatic_bulk_modulus_GPa": 125}, "ground_state": {"method": "r²SCAN", "program": "dft", "energy_above_hull_meV_per_atom": 0, "magnetic_order": "antiferromagnetic"}, "notes_on_the_results": {"notes": ["With 2% less and more volume (steps of 0.02 in ln V), and the shape and atoms relaxed, in the same magnetic order, the pressure changes by +2.58 and −2.42 GPa, which is a bulk modulus of 125 GPa. Each 1% of volume changes a by 0.28% and c by 0.44%.", "The integral of the spin density's size, which is 1.07 μB per atom, changes by −3.37% when squeezed and by +3.00% when stretched, so d ln m/d ln V is 1.59.", "The remaining notes are on the crystal's structure and ground state.", "In its magnetic order, a distortion strains the crystal by up to 1.4%, which is averaged out in the structure that is given."]}, "run_times": {"this_property": ["r²SCAN relaxation in a fixed cell, 8 runs (10 atoms, 576 k-points, spin-polarised): from 22 s (1 step) to 36 s (3 steps) on 16 vCPUs (AMD EPYC), summing to 3.8 min."]}}